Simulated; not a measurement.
{"step": "As–H + NH₃ → As–NH₂ + H₂", "site": "a dangling bond on As, backed by one Al, one Ga and one In", "place": "1.0 Å into the In₀.₅Ga₀.₅As from interface 2, the lower As-terminated (001) face of In₀.₅Ga₀.₅As under Al₂O₃", "stack": "Al₂O₃ on As-terminated In₀.₅Ga₀.₅As(001)", "series": ["a molecule that takes the H off one passivated site (at H107, a dangling bond on As, backed by one Al, one Ga and one In) in a stack of Al₂O₃ on As-terminated In₀.₅Ga₀.₅As(001), by the molecule", "the step X–H + NH₃ → X–NH₂ + H₂ (X is the site's own atom), at the dangling bonds in a stack of Al₂O₃ on As-terminated In₀.₅Ga₀.₅As(001)"], "model": "The clean cell has 247 atoms and is 11.8 × 11.7 Å in the plane. It repeats 20 Å of In₀.₅Ga₀.₅As and 12 Å of amorphous Al₂O₃, with no vacuum. The cell is a periodic stack of 20 Å of In₀.₅Ga₀.₅As(001), at its own r²SCAN lattice in the plane, and 12 Å of amorphous Al₂O₃, of about 3.2 g/cm³. The alloy is ordered, with In and Ga in alternate planes that are normal to the interface. The channel's two faces have 13 As–Al and 4 As–H bonds, and 4 As–As between their own atoms. The film has just enough oxygen to close every shell. The learned potentials NEP89 and PET-MAD melted the film and cooled it over about 110 ps, with restraints that kept the faces' chosen bonds, the layers and a small dipole, and kept it from crystallising. It was chosen from several such quenches for a clean gap and a weak field in the channel, in r²SCAN. r²SCAN made and undid 12 defects in it, to let it settle, and relaxed its atoms and its period. A real interface has many local structures, and this is only one model. Its faces' As was allowed to bond to the film's metal but not to O, which sets a large dipole. Seven As atoms there are threefold. In HSE06 the film's bands, and probably its defects' levels with them, lie 1.7 eV lower against the channel than on a cation-terminated (001) face, and the barrier for electrons is 1.1 eV in place of 2.8. Measured barriers are nearer the latter.", "method": "Plane-wave PAW DFT in our DFT code, with waves that fade out about a cutoff of 510 eV and end at 561, the one k-point (¼, ¼, ¼) and 0.01 eV of Gaussian smearing. A model of springs sketched routes for this step, with its possible partners and the sides from which they meet. A learned potential followed those, and proposed 2 routes. The meta-GGA r²SCAN took a single point at each one's top, and relaxed the ends of each, with all atoms free in a fixed lattice. It ran a climbing-image nudged elastic band of five inner images on 2 of them, and the one with about the lowest top is given, with a preference for the named bonds and for low ends. The screened hybrid HSE06 then relaxed that route's ends and band again. The values in the double range-separated hybrid HISS are single points on HSE06's structures. The values in r²SCAN+rVV10 and the GGA RPBE are single points on r²SCAN's structures. The periodic images of each stage's fitted dipole are removed by this study's own model of layered dielectrics. Every functional's start, top and end were solved with a search for lower electronic states. This is one step at one site of one model, and another mechanism can be lower. The energies have no vibrations, tunnelling or temperature.", "known_errors": "Against 10 measured activation energies of H₂'s reaction with dangling bonds and of the H's loss, with zero-point terms, HSE06 was 0.35 eV off on average (16% of their size). That missed our marks, but beat predicting no change between like cases. The others' mean misses were: HISS 0.36 eV (17%), r²SCAN 0.39 eV (18%). At the Si and Ge of a channel, its barriers counted from H₂ in the gas were on average 0.33 eV too low (21%), and its energies to free an H atom 0.48 eV too high (18%). Some of the measured barriers count from H₂ dissolved in the oxide, which could move that first error by 0.1 eV (6%) either way. Those are all in Si, SiGe, SiC or SiO₂, and no other material's, passivant's or step's energy was checked. In 162 cases drawn at random, a wider search from another seed found a top over 0.1 eV lower in r²SCAN for 11, by up to 1.05 eV (65% of its barrier). In 124 cases, VASP's r²SCAN barrier on the same structures differed by 0.01 eV on average (0.9%).", "notes": ["In HSE06 the program warned that an end may lie above its minimum, which would make the barrier from it too low.", "In HSE06 the path passes a well of at least 0.87 eV, so it is more than one step, and only one of its tops was climbed.", "In HSE06 the path dips at least 0.87 eV under its end on that side of the top, so the barrier from that dip is higher."], "conventions": "The reaction energy is the end's less the start's. Each is this route's own local minimum, with the reactants or the products side by side, and their lowest form can lie well under it. Atoms keep their numbers in the clean stack, but for added ones and the site's own H, which follow those, and z runs across the layers. Each near atom is given in one periodic image, so a bond may cross the cell's edge. An IAO charge is an atom's charge in our DFT code's intrinsic atomic orbitals.", "bonds_in_HSE06": {"broken": ["As2–Al115", "As2–H248", "Al115–N249", "N249–H252"], "formed": ["As2–In13", "As2–N249", "As5–Al115", "H248–H252"]}, "barrier_eV": {"HSE06": 2.24, "HISS": 2.38, "r²SCAN": 2.3, "r²SCAN+rVV10": 2.3, "RPBE": 2.06}, "reverse_barrier_eV": {"HSE06": 0.83, "HISS": 0.76, "r²SCAN": 0.92, "r²SCAN+rVV10": 0.92, "RPBE": 1.04}, "reaction_energy_eV": {"HSE06": 1.41, "HISS": 1.62, "r²SCAN": 1.38, "r²SCAN+rVV10": 1.37, "RPBE": 1.02}, "eV over the neutral passivated site alone and NH₃ in the gas": {"start": {"HSE06": 0.32, "HISS": 0.18, "r²SCAN": 0.11, "r²SCAN+rVV10": -0.16, "RPBE": 1.09}, "top": {"HSE06": 2.56, "HISS": 2.56, "r²SCAN": 2.4, "r²SCAN+rVV10": 2.14, "RPBE": 3.15}, "end": {"HSE06": 1.74, "HISS": 1.79, "r²SCAN": 1.49, "r²SCAN+rVV10": 1.21, "RPBE": 2.11}}, "agreement_of_the_functionals": {"spread_of_the_barrier": "0.32 eV, or 14% of HSE06's barrier", "all_give_the_reaction_energy_one_sign": true}, "paths": {"HSE06": {"distance_along_it_angstrom": [0.0, 4.38, 8.19, 12.43, 15.39, 18.84, 22.47], "uncorrected_energy_eV": [0.0, 0.11, 1.37, 2.24, 2.17, 0.54, 1.41], "lengths_angstrom": {"As2–In13": [3.15, 2.74, 2.77, 2.94, 2.82, 2.69, 2.82], "As2–Al115": [2.8, 2.64, 3.09, 3.32, 3.36, 3.31, 3.38], "As2–H248": [1.53, 2.95, 2.87, 3.97, 3.84, 5.07, 4.88], "As2–N249": [3.29, 3.06, 1.92, 1.96, 1.94, 2.01, 1.92], "As5–Al115": [3.25, 3.34, 2.66, 2.57, 2.59, 2.62, 2.61], "Al115–N249": [2.05, 2.59, 3.54, 3.56, 3.92, 3.77, 3.99], "H248–H252": [1.88, 1.87, 0.78, 1.39, 0.98, 0.75, 0.75], "N249–H252": [1.02, 1.02, 1.78, 1.05, 1.31, 4.91, 3.11]}}, "r²SCAN": {"distance_along_it_angstrom": [0.0, 4.84, 8.03, 12.17, 14.22, 16.6, 18.92], "uncorrected_energy_eV": [0.0, 0.65, 1.34, 2.3, 2.14, 1.63, 1.38], "lengths_angstrom": {"As2–In13": [3.13, 2.85, 2.75, 2.94, 2.92, 2.8, 2.83], "As2–Al115": [2.8, 3.2, 3.09, 3.31, 3.29, 3.37, 3.38], "As2–H248": [1.52, 2.13, 2.82, 3.93, 4.28, 4.79, 4.86], "As2–N249": [3.31, 3.45, 1.95, 1.97, 2.0, 1.93, 1.94], "As5–Al115": [3.24, 2.73, 2.65, 2.57, 2.58, 2.59, 2.61], "Al115–N249": [2.05, 3.26, 3.51, 3.55, 3.71, 4.01, 3.98], "H248–H252": [1.91, 1.9, 0.9, 1.29, 1.72, 0.75, 0.75], "N249–H252": [1.02, 1.01, 1.43, 1.07, 1.03, 2.61, 3.09]}}}, "hydrogen's_vibrations_in_r²SCAN": {"moving_atoms_with_all_others_held": ["H248", "H252"], "harmonic_modes_per_cm": {"start": [514, 732, 989, 1163, 2104, 3348], "top": [211, 831, 1048, 1255, 1854, 2512], "end": [230, 387, 506, 575, 654, 4133]}, "note": "The top's unstable mode needs atoms that are held here, so it isn't among these, and the top's zero-point term keeps a mode too many.", "zero_point_energy_to_add_eV": {"barrier": {"H": -0.071, "D": -0.05}, "reverse_barrier": {"H": 0.076, "D": 0.054}, "reaction_energy": {"H": -0.147, "D": -0.104}}}, "rates": {"about": "Estimates as (kT/h) exp(−barrier/kT), with any zero-point term above, and with no entropy or tunnelling. They are for atoms that already lie as at that end, so the supply of a reactant isn't in them. A barrier under 0.15 eV has none, nor has a path with no top between its ends, or an end that is held or that lies over a dip. The isotope ratio is from the harmonic partition functions of the modes above. An error of 0.1 eV is a factor of 18 at 125 °C, and of 6 at 400 °C.", "forward at 125 °C": {"log10_per_second": {"HSE06": -14.5, "HISS": -16.3, "r²SCAN": -15.3, "r²SCAN+rVV10": -15.3, "RPBE": -12.3}, "spread_in_decades": 4.0, "rate_over_that_with_D_for_every_moving_H": 1.7}, "forward at 400 °C": {"log10_per_second": {"HSE06": -3.1, "HISS": -4.1, "r²SCAN": -3.5, "r²SCAN+rVV10": -3.5, "RPBE": -1.7}, "spread_in_decades": 2.4, "rate_over_that_with_D_for_every_moving_H": 1.3}, "reverse at 125 °C": {"log10_per_second": {"r²SCAN": 0.3, "r²SCAN+rVV10": 0.3, "RPBE": -1.2}, "spread_in_decades": 1.5, "rate_over_that_with_D_for_every_moving_H": 0.8}, "reverse at 400 °C": {"log10_per_second": {"r²SCAN": 5.7, "r²SCAN+rVV10": 5.7, "RPBE": 4.8}, "spread_in_decades": 0.9, "rate_over_that_with_D_for_every_moving_H": 1.0}}, "electrons_in_HSE06": {"gap of In₀.₅Ga₀.₅As, eV": 0.52, "start": {"iao_charges": {"H248": -0.03, "N249": -0.7, "H250": 0.3, "H251": 0.31, "H252": 0.31, "As2": -0.16}}, "top": {"iao_charges": {"H248": -0.2, "N249": -0.6, "H250": 0.3, "H251": 0.32, "H252": 0.31, "As2": 0.1}}, "end": {"iao_charges": {"H248": 0.01, "N249": -0.73, "H250": 0.28, "H251": 0.28, "H252": 0.01, "As2": 0.18}}}, "ends_in_HSE06": {"start": [{"atom": "H248", "bonds_angstrom": {"As2": 1.525}}, {"atom": "N249", "bonds_angstrom": {"H252": 1.015, "H251": 1.023, "H250": 1.025, "Al115": 2.051}, "bond_angles_degrees": [103.1, 107.1, 107.5, 108.5, 114.3, 115.8]}, {"atom": "H250", "bonds_angstrom": {"N249": 1.025}}, {"atom": "H251", "bonds_angstrom": {"N249": 1.023}}, {"atom": "H252", "bonds_angstrom": {"N249": 1.015}}, {"atom": "As2", "bonds_angstrom": {"H248": 1.525, "Ga12": 2.538, "Al188": 2.618, "Al115": 2.805}, "bond_angles_degrees": [71.1, 86.0, 87.5, 89.7, 119.5, 168.7]}], "end": [{"atom": "H248", "bonds_angstrom": {"H252": 0.755}}, {"atom": "N249", "bonds_angstrom": {"H251": 1.015, "H250": 1.021, "As2": 1.923}, "bond_angles_degrees": [104.3, 106.2, 107.1]}, {"atom": "H250", "bonds_angstrom": {"N249": 1.021}}, {"atom": "H251", "bonds_angstrom": {"N249": 1.015}}, {"atom": "H252", "bonds_angstrom": {"H248": 0.755}}, {"atom": "As2", "bonds_angstrom": {"N249": 1.923, "Ga12": 2.508, "Al188": 2.609, "In13": 2.817}, "bond_angles_degrees": [91.1, 92.5, 97.2, 104.0, 124.5, 130.5]}]}, "near_atoms_in_HSE06_angstrom": {"start": {"H252": [1.3, -1.53, -0.79], "N249": [1.78, -2.36, -1.14], "H248": [-0.48, -1.05, -0.39], "H250": [2.18, -2.85, -0.34], "H251": [2.6, -2.03, -1.66], "In15": [0.22, 1.95, 0.81], "As2": [-1.48, -2.17, -0.69], "As7": [2.58, 0.98, -0.43], "As20": [-1.39, 0.36, 2.38], "Ga12": [-2.95, -1.18, 1.12], "O175": [0.18, -1.83, -3.1], "Ga16": [3.48, -0.86, 1.2], "As21": [1.81, -2.44, 2.38], "Al188": [-1.57, -1.17, -3.11], "O176": [1.49, 0.56, -3.62], "O163": [-1.33, 0.46, -3.8], "In31": [0.14, -1.09, 3.92], "In13": [0.28, -4.17, 0.99], "Al152": [0.06, 1.53, -3.98], "Al142": [1.63, -1.16, -3.81], "Al115": [0.45, -3.45, -2.27], "Al111": [3.34, 0.77, -2.89], "As23": [1.66, 3.31, 2.56], "O231": [-3.47, -0.77, -3.34], "O227": [3.33, -1.18, -3.3], "As5": [2.43, -5.11, -0.3], "As24": [4.6, 0.5, 2.83], "As6": [5.08, -1.99, -0.31], "Ga32": [3.07, 1.92, 4.1], "As39": [1.69, 0.39, 5.45], "O127": [-0.66, -4.67, -3.08], "O112": [1.75, -3.98, -3.44], "Al169": [4.57, -2.4, -3.74], "Al147": [2.81, -5.31, -2.75], "O193": [4.2, -4.16, -3.61]}, "top, those over 0.1 Å from the start": {"H252": [0.0, 0.0, 0.0], "N249": [0.09, -0.99, -0.33], "H248": [0.73, 0.91, 0.75], "H250": [0.72, -1.4, 0.38], "H251": [0.59, -1.02, -1.22], "In15": [-0.29, 2.21, 1.28], "As2": [-1.51, -2.1, -0.54], "As7": [2.71, 1.23, -0.68], "As20": [-1.74, 0.5, 2.7], "Ga12": [-3.06, -0.97, 1.19], "O175": [0.4, -2.11, -2.79], "Ga16": [3.44, -0.58, 0.97], "As21": [1.72, -2.22, 2.33], "Al188": [-1.51, -1.34, -3.07], "O176": [1.5, 0.39, -3.58], "O163": [-1.26, 0.3, -3.75], "In31": [0.02, -0.96, 3.95], "In13": [0.1, -3.97, 1.06], "Al152": [0.11, 1.4, -3.95], "Al142": [1.71, -1.33, -3.7], "Al115": [0.63, -3.88, -2.34], "Al111": [3.53, 0.65, -2.91], "As23": [1.57, 3.58, 2.49], "O231": [-3.39, -1.0, -3.29], "O227": [3.42, -1.29, -3.3], "As5": [2.31, -4.6, -0.53], "As24": [4.48, 0.65, 2.77], "As6": [5.02, -1.87, -0.37], "Ga32": [2.94, 2.1, 4.02], "As39": [1.59, 0.56, 5.42], "O127": [-0.59, -4.9, -3.13], "O112": [1.84, -4.24, -3.62], "Al169": [4.63, -2.53, -3.71], "Al147": [2.92, -5.46, -2.83], "O193": [4.31, -4.3, -3.65]}, "end, those over 0.1 Å from the start": {"H252": [1.62, 0.21, 2.3], "N249": [-0.04, -0.49, -0.23], "H248": [1.4, 0.92, 2.41], "H250": [0.57, -0.85, 0.5], "H251": [0.54, -0.51, -1.07], "In15": [0.05, 1.92, 0.65], "As2": [-1.42, -1.81, -0.48], "As7": [2.61, 1.16, -0.5], "As20": [-1.52, 0.57, 2.52], "Ga12": [-3.03, -0.91, 1.22], "O175": [0.32, -2.09, -2.78], "Ga16": [3.46, -0.73, 1.09], "As21": [1.73, -2.29, 2.36], "Al188": [-1.52, -1.29, -3.04], "O176": [1.46, 0.4, -3.54], "O163": [-1.29, 0.34, -3.75], "In31": [0.02, -0.98, 3.98], "In13": [0.04, -3.77, 0.93], "Al152": [0.09, 1.43, -3.95], "Al142": [1.65, -1.33, -3.66], "Al115": [0.57, -3.84, -2.31], "As23": [1.55, 3.47, 2.38], "O231": [-3.42, -0.93, -3.29], "O227": [3.35, -1.26, -3.25], "As5": [2.31, -4.58, -0.51], "As24": [4.52, 0.62, 2.79], "As6": [5.04, -1.87, -0.37], "Ga32": [2.99, 2.1, 4.01], "As39": [1.62, 0.55, 5.42], "O127": [-0.65, -4.85, -3.11], "O112": [1.79, -4.17, -3.59], "Al147": [2.88, -5.39, -2.8], "O193": [4.26, -4.25, -3.63]}}, "other_routes_in_r²SCAN": ["Its top lies 1.98 eV under the given one's, and in it As2–H248 doesn't change as named and As2–N249 doesn't change as named."], "run_times": ["r²SCAN relaxation in our DFT code (247 atoms): 162 s on 16 vCPUs (AMD EPYC).", "r²SCAN single point with a search for lower states in our DFT code, 4 runs (247 to 251 atoms): 108 to 197 s each on 32 vCPUs (AMD EPYC, Intel Xeon).", "sketches of the reaction's routes from a model of springs: 4 s on 2 vCPUs (AMD EPYC).", "searches for saddles and their ends with a learned potential, and not DFT (251 atoms): 160 s on one shared H100.", "r²SCAN single point in our DFT code, 2 runs (251 atoms): 65 to 147 s each on 16 vCPUs (AMD EPYC, Intel Xeon).", "r²SCAN relaxation of a reaction's end in our DFT code, 3 runs (251 atoms): 232 to 434 s each on 16 vCPUs (AMD EPYC, AMD EPYC 9755).", "r²SCAN relaxation of a reaction's end in our DFT code (251 atoms): 23 s on one H100.", "r²SCAN elastic band in our DFT code, 2 runs (251 atoms): 1,298 to 2,700 s each on 32 vCPUs (Intel Xeon).", "HSE06 relaxation in our DFT code (247 atoms): 280 s on 32 vCPUs (AMD EPYC).", "HSE06 single point with a search for lower states in our DFT code (247 atoms): 54 s on one H200.", "HSE06 relaxation of a reaction's end in our DFT code, 2 runs (251 atoms): 259 to 403 s each on 32 vCPUs (AMD EPYC).", "HSE06 elastic band in our DFT code (251 atoms): 379 s on one H100.", "HSE06 single point with a search for lower states in our DFT code, 3 runs (251 atoms): 55 to 58 s each on one H100.", "HISS single point with a search for lower states in our DFT code, 3 runs (251 atoms): 69 to 73 s each on one H100.", "HISS single point with a search for lower states in our DFT code (247 atoms): 81 s on one H200.", "RPBE single point with a search for lower states in our DFT code, 4 runs (247 to 251 atoms): 78 to 129 s each on 32 vCPUs (AMD EPYC, Intel Xeon).", "r²SCAN+rVV10 single point with a search for lower states in our DFT code, 4 runs (247 to 251 atoms): 88 to 652 s each on 32 vCPUs (AMD EPYC, Intel Xeon).", "r²SCAN displacements of hydrogen in our DFT code, 3 runs (251 atoms): 459 to 1,414 s each on 16 vCPUs (AMD EPYC, Intel Xeon)."]}